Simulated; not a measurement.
{"fragment": "NH2NH", "formula": "H3N2", "covered_by": "CO*, 8 in the cell, or 7.8 a nm²", "face": "Ir(111)", "about": "Part of a network of reactions for the thermal atomic layer deposition of Ir on itself. The slab was cut from the crystal at rev-vdW-DF2's lattice (a = 3.859 Å), and is 11.1 Å thick, with its lowest 67% of atoms held. In rev-vdW-DF2's tests of this slab with Cl, CO and an adatom, a finer k-mesh than the energies' moved an energy of adsorption by up to 0.02 eV (1.0%), a wider cell (where the site was the same) by 0.05 eV (2.3%), and more held layers by 0.06 eV (2.9%), where the percentages are of those energies' mean size.", "method": "Plane-wave PAW DFT in our DFT code. rev-vdW-DF2 made the structures and vibrations, from starts that learned potentials proposed, and r²SCAN+rVV10, optB88-vdW and RPBE are single points on those structures. optB88-vdW is close kin to rev-vdW-DF2, so their agreement shows little. RPBE has no dispersion, so it binds large fragments too weakly, to the slab and to each other. A star marks what is adsorbed. Energies are electronic, with no zero-point energy unless they say so. PET-MAD ran with D3 dispersion. The slab is Ir96, with its lowest 64 atoms held, in a cell of 1.03 nm² by 27.5 Å, with a dipole correction. Its k-mesh is 2×2 shifted for structures and 3×3 shifted for energies, which are extrapolated from a Gaussian smearing of 0.2 eV. Each energy had a search for lower electronic states. rev-vdW-DF2's also tested for a magnet, and the other methods have spin only where it found one. In a bond or a structure the slab's atoms are marked (s) and the layer's (l), and z is from the slab's highest atom under the layer alone. Atoms count as bonded within 1.22 times the sum of their covalent radii plus 0.1 Å, and hollows of different stacking aren't told apart. Wavenumbers are with the slab held still, so by the reduced mass the stretch of a bond to one of its atoms is too low, by up to about half where that atom is much the lighter. The layer is held still too, so the stretch of a heavy atom's bond to one of its light atoms can be several times too low. The layer's copies are spectators, and whatever the equation names is added to them. Every structure has that same count, which stay whole on the slab but are arranged anew, and its energy is taken against the layer alone, as its own search arranged it, which needn't be the lowest way. What is added can squeeze the spectators into the rest of a small cell, which can cost more than on a wide face at this coverage. Only a metal atom that is added, bare or in a complex, may bond to spectators, and not if one of its ligands is their like. Any other bond to one counts as another species, and so as another step. Whether such a layer would form, or last at a process's temperature, isn't tested here.", "the_layer_alone_in_rev-vdW-DF2": {"copies_by_their_bonds": {"C to 1 Ir": 8}}, "known_errors": ["Against 9 binding energies of H, O and small molecules on Ru, Rh and Ir, derived from measurements, the mean absolute error was 0.33 eV (29% of the mean size) in rev-vdW-DF2, 0.49 (43%) in r²SCAN+rVV10, 0.33 (29%) in optB88-vdW and 0.29 (25%) in RPBE. In rev-vdW-DF2, all of them were too strong. RPBE's error is mostly that of NH₃ and two alkanes, which it binds too weakly or not at all. In rev-vdW-DF2, 7 differences between them of over 0.2 eV (0.61 on average) were 25% off, and 100% had the right sign. So rev-vdW-DF2 missed our pass mark (0.2 eV and 25%, with differences under 50% off and 85% right in sign). Trends between faces are barely tested. No measured case had a halogen, a precursor or a large ligand, or was on Mo or a compound.", "That check is of clean faces. Among spectators only two values were checked, water's binding among O on Ru and CO's barrier to burning among O on Rh (with 0.44 of a layer, against the measured 0.5), and the mean absolute error was 0.18 eV (20% of the mean size) in rev-vdW-DF2, 0.33 (37%) in r²SCAN+rVV10, 0.18 (21%) in optB88-vdW and 0.27 (30%) in RPBE. These are too few for a pass.", "A lower arrangement may exist. A fragment that is no step's reactant has seldom had such a start.", "Of 161 random states and tops on covered faces, a search twice as long from another seed found one lower by over 0.1 eV for 29 (18%), by 1.12 eV at most, and only a higher one for 25. It found one for 1 of the 2 that had none.", "In 14 random cases with no spin in the narrower cells, VASP's r²SCAN+rVV10 gave the saddles' heights over their two ends within 0.008 eV of this program's on average (1.0% of their mean size), and 0.04 eV at worst."], "search": "The learned potential PET-MAD relaxed 72 starts, and then 48 changes to the lowest. Another learned potential relaxed the lowest again. DFT relaxed 4 of the proposed structures.", "reaction": "2 NH3(g) → NH2NH* + 1.5 H2(g)", "its_energy_eV": {"covered": {"rev-vdW-DF2": 0.76, "r²SCAN+rVV10": 0.67, "optB88-vdW": 0.81, "RPBE": 2.18, "range": "1.51 eV, 137% of their mean size (0.14 eV without RPBE)", "signs": "agree"}, "clean": {"rev-vdW-DF2": 0.34, "r²SCAN+rVV10": 0.27, "optB88-vdW": 0.41, "RPBE": 1.41}}, "rise_from_the_clean_face_eV": {"rev-vdW-DF2": 0.42, "r²SCAN+rVV10": 0.4, "optB88-vdW": 0.4, "RPBE": 0.76, "range": "0.36 eV, 73% of their mean size (0.02 eV without RPBE)", "signs": "agree"}, "in_rev-vdW-DF2": {"bonded": "N to 2 Ir; N to 1 Ir", "bonded_on_the_clean_face": "N to 2 Ir; N to 1 Ir", "bonds_to_the_slab_Å": {"N1–Ir(s)": [2.12, 2.12], "N3–Ir(s)": [2.19]}, "own_bonds_Å": {"N1–H2": 1.03, "N1–N3": 1.45, "N3–H4": 1.03, "N3–H5": 1.03}, "bader_charge_e": -0.08, "bader_charges_e": {"N1": -0.64, "H2": 0.4, "N3": -0.65, "H4": 0.41, "H5": 0.41}, "work_function_eV": {"the_layer_alone": 6.23, "with_it": 5.64}, "wavenumbers_cm-1": "210 252 349 377 518 681 750 908 1103 1203 1298 1555 3257 3296 3343", "to_the_nearest_spectators_Å": ["H4–O(l) 2.51", "H5–O(l) 2.52", "H5–O(l) 3.15"], "structure_Å": "N1 0.00 0.00 1.44; H2 -0.55 0.32 2.24; N3 1.21 -0.70 1.83; H4 1.82 -0.08 2.39; H5 0.98 -1.54 2.38; Ir(s) 0.50 1.23 -0.21; Ir(s) -0.82 -1.05 -0.21; Ir(s) 1.88 -1.08 -0.22; O(l) 4.23 -0.51 2.92; O(l) 2.56 -3.42 2.92; O(l) -1.64 -3.22 2.92"}, "run_times": ["a search for a fragment's layers with the learned potential PET-MAD (136 atoms): 3,047 s on 16 vCPUs (AMD EPYC).", "anneals by molecular dynamics, and relaxations with a learned potential, and not DFT (112 atoms): 83 s on one shared H100.", "relaxations with a learned potential, and not DFT, 2 runs (112 to 117 atoms): 2 s each on one shared H100.", "rev-vdW-DF2 relaxation of a slab in our DFT code, 9 runs (112 to 117 atoms): 79 to 242 s each on 16 vCPUs (AMD EPYC, Intel Xeon).", "rev-vdW-DF2 single point on a slab in our DFT code, with a search for lower electronic states, 3 runs (112 to 117 atoms): 47 to 793 s each on 16 vCPUs (AMD EPYC, Intel Xeon).", "a search for a fragment's poses with the learned potential PET-MAD (101 atoms): 131 s on 16 vCPUs (AMD EPYC).", "a search for a fragment's poses among spectators with the learned potential PET-MAD (117 atoms): 464 s on 16 vCPUs (AMD EPYC).", "r²SCAN+rVV10 single point on a slab in our DFT code, with a search for lower electronic states, 2 runs (112 to 117 atoms): 358 to 883 s each on 16 vCPUs (AMD EPYC, Intel Xeon).", "optB88-vdW single point on a slab in our DFT code, with a search for lower electronic states, 2 runs (112 to 117 atoms): 72 to 136 s each on 16 vCPUs (AMD EPYC).", "RPBE single point on a slab in our DFT code, with a search for lower electronic states, 2 runs (112 to 117 atoms): 49 to 111 s each on 16 vCPUs (AMD EPYC, Intel Xeon).", "rev-vdW-DF2 force constants of an adsorbate by finite differences in our DFT code (117 atoms): 970 s on 16 vCPUs (AMD EPYC)."]}